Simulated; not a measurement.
{"material": "amorphous SiO₂/largely crystalline HfO₂ with an oxide layer of 75% Ba and 25% Mg", "family": "dipole layers between amorphous silica and largely crystalline hafnia", "design": {"dopant": "Ba", "codopant": "Mg", "share": 25}, "added_cations_1e14_per_cm2": {"Ba": 5.44, "Mg": 1.81}, "method": "Learned potentials made this structure. NEP89 quenched the two films, and PET-MAD relaxed them, and then, with every mass set to 25 u, melted the middle of the stack at 5000 K, held it at 3200 K for 4.5 ps, cooled it to 1400 K in 9 ps and then to 100 K, and relaxed it. r²SCAN at 500 eV (PAW, Γ point, dipole correction) then relaxed it for up to 12 steps, towards 0.12 eV/Å. Atoms tagged 0 stayed where the potentials put them, and those tagged 2 moved as one body. The undoped stacks' and crystalline oxides' values were calculated beforehand in the DFT code, with the same PAW files. A threshold shift is the vacuum step of a blank, which is the same stack with a layer of HfO₂, less this stack's.", "check_against_measurements": "This method missed its check: for six elements, differences between mean shifts were 0.32 V off, where 0.25 was allowed and predicting no change gives 0.44. That supports a large change's direction, and not its size. The other quantities are unchecked. No measured shift was compared for Ba.", "limits": "There is no silicon channel, gate metal or fixed charge, and the layer was put at the interface by hand. The potentials have no explicit long-range electrostatics. PET-MAD's energies favour large dipoles more than r²SCAN's do, so it probably exaggerates differences between layers. The slab's free faces can set its gap. The melt's height is fixed by an assumed volume for each oxide, which the added thickness mostly repeats.", "note": "This is one small glass. Its step scatters from glass to glass by 0.6 to 1.2 V, depending on the layer, so only the mean of many is a prediction. A state's shares are as the DFT code divides it among the atoms, and another division would give other shares.", "zero_of_the_shifts": "The blank only adds HfO₂ to HfO₂, which should shift nothing, yet its vacuum step lies 0.26 ± 0.05 V from that of the stack with no layer, for an unknown cause. So the zero of these shifts is unsure by about that much, and those from the blank were mostly more negative than the measured ones.", "threshold_shift_of_all_cells_V": {"mean": -1.314, "standard_error": 0.082, "cells": 126, "mean_from_the_stack_with_no_layer": -1.048}, "r2SCAN": {"vacuum_step_hafnia_less_silica_eV": -0.844, "slab_gap_eV": 4.222, "highest_filled_state_shares": {"O": 0.93, "Si": 0.0, "Hf": 0.03, "Ba": 0.02, "Mg": 0.01}, "lowest_empty_state_shares": {"O": 0.4, "Si": 0.0, "Hf": 0.59, "Ba": 0.01, "Mg": 0.0}, "threshold_shift_V": -0.163, "largest_force_left_eV_per_angstrom": 0.118, "dopants": {"Ba": {"effective_coordination_number": 5.65, "oxygen_bond_angstrom": 2.727, "share_of_its_oxygens_on_Si": 0.46, "share_of_its_oxygens_on_Hf": 0.54}, "Mg": {"effective_coordination_number": 4.02, "oxygen_bond_angstrom": 2.024, "share_of_its_oxygens_on_Si": 0.62, "share_of_its_oxygens_on_Hf": 0.38}}, "Si_O_Si_bridges": 44, "oxygens_on_one_Si": 8, "O_O_bonds": 0}, "structure_from_the_learned_potentials": {"cell_angstrom": [10.5, 10.5, 29.0], "elements": "O Si O Si O O O O O O Si O Si O O O O Si O Si O O O Si O O Si O O O O Si Si Si O O Si O Si O O O O O O O Si Si Si O Si O Si Si O Si O O O O Si O Si Si O O O O O O Si O O Hf O O Hf Hf Hf Hf O Hf O O Hf O Hf Hf Hf Hf O Hf O O O Hf O O Hf Hf O O O O O O O O O O O Hf Hf O O O O O Hf O Hf Hf O Hf Hf O O O Hf O O O O O O O Hf O O O O O O O Ba O Mg O Mg O Ba Ba O O O Ba O Ba Ba O", "tags": "0111001110100100101001000110011000001110001100011101000001111011111110112112122221121222211112211221122221221212112122212112111222211211111212111111111111111111", "positions_angstrom": [[3.092, 1.121, 7.464], [10.431, 6.257, 12.045], [5.316, 6.063, 9.687], [6.062, 10.472, 10.164], [2.183, 6.984, 5.673], [3.866, 6.94, 7.714], [2.249, 1.901, 9.706], [10.117, 8.418, 9.594], [0.331, 3.495, 14.772], [9.058, 6.115, 8.382], [3.582, 1.533, 10.643], [5.565, 9.463, 7.306], [1.804, 0.98, 8.43], [0.038, 5.975, 10.435], [3.583, 2.873, 5.65], [0.832, 9.074, 6.312], [9.144, 1.744, 10.263], [8.568, 6.41, 6.872], [1.794, 9.946, 9.002], [7.041, 9.083, 7.868], [3.903, 4.361, 7.947], [9.814, 4.923, 12.757], [1.005, 6.893, 7.985], [4.42, 4.039, 6.433], [9.868, 6.897, 5.982], [6.738, 7.292, 11.83], [6.68, 3.006, 14.422], [9.535, 0.22, 5.304], [8.294, 2.97, 7.933], [0.407, 0.018, 11.089], [4.545, 2.898, 10.706], [8.001, 0.454, 5.836], [0.483, 0.132, 6.038], [3.167, 1.306, 5.859], [6.786, 10.088, 5.098], [8.024, 4.979, 6.249], [2.586, 6.854, 11.251], [5.593, 4.975, 12.011], [5.866, 3.464, 11.472], [7.524, 7.674, 7.114], [7.779, 2.079, 5.658], [0.487, 0.898, 7.485], [6.83, 9.123, 9.469], [9.51, 7.495, 12.427], [7.997, 10.326, 7.365], [5.934, 3.531, 6.64], [3.774, 6.914, 6.069], [7.878, 2.371, 9.452], [0.907, 9.306, 10.163], [1.884, 8.26, 10.915], [7.532, 3.424, 6.581], [10.274, 2.263, 12.565], [3.947, 5.738, 8.82], [5.308, 9.598, 5.709], [4.627, 8.132, 5.358], [0.841, 7.464, 6.461], [4.285, 0.281, 5.292], [6.756, 1.213, 9.361], [6.401, 10.164, 11.677], [6.636, 1.611, 15.205], [9.725, 1.009, 11.624], [4.343, 5.45, 5.605], [10.31, 6.842, 9.106], [5.511, 6.448, 11.279], [7.167, 3.459, 10.485], [1.592, 6.203, 12.405], [4.467, 0.301, 10.001], [2.774, 5.857, 9.962], [8.83, 0.066, 12.551], [1.712, 0.873, 5.227], [9.814, 3.503, 13.555], [3.175, 1.234, 12.149], [3.768, 3.087, 21.895], [7.122, 6.505, 19.485], [7.342, 10.259, 18.189], [8.968, 8.333, 23.85], [1.054, 10.132, 19.575], [10.265, 3.082, 23.478], [2.354, 8.334, 22.377], [5.017, 3.082, 23.479], [6.488, 10.082, 22.087], [9.036, 8.0, 17.134], [10.193, 7.101, 15.942], [9.017, 6.582, 21.892], [8.658, 10.048, 19.722], [8.968, 1.335, 23.849], [10.265, 6.582, 23.477], [10.266, 10.081, 23.478], [7.602, 1.332, 22.374], [9.108, 3.091, 19.772], [4.746, 8.409, 18.699], [3.547, 2.922, 19.67], [2.551, 10.212, 18.2], [9.017, 10.081, 21.892], [3.719, 8.335, 23.853], [3.306, 1.428, 16.778], [2.521, 0.318, 15.43], [3.718, 4.839, 23.854], [2.352, 4.836, 22.378], [3.559, 6.519, 19.201], [4.984, 3.11, 18.174], [0.909, 4.833, 23.9], [3.718, 1.336, 23.852], [8.968, 4.834, 23.85], [1.24, 6.584, 22.089], [2.456, 1.126, 20.32], [9.019, 3.083, 21.891], [6.162, 8.332, 23.898], [8.094, 2.759, 18.095], [6.49, 3.082, 22.089], [3.545, 3.065, 15.671], [5.016, 10.082, 23.479], [5.98, 8.956, 17.017], [7.523, 8.364, 20.266], [6.161, 1.332, 23.9], [2.79, 4.783, 20.166], [1.239, 3.083, 22.09], [1.24, 10.084, 22.09], [7.603, 4.832, 22.374], [7.658, 1.348, 20.246], [2.352, 1.334, 22.378], [0.091, 6.562, 19.996], [10.338, 8.642, 20.247], [7.602, 8.333, 22.374], [4.001, 10.02, 19.679], [1.482, 6.824, 18.681], [7.014, 7.221, 17.551], [3.768, 10.084, 21.894], [5.016, 6.582, 23.478], [6.489, 6.582, 22.087], [3.768, 6.585, 21.894], [7.81, 4.727, 20.261], [3.568, 5.816, 17.354], [0.91, 8.333, 23.902], [9.118, 6.664, 18.704], [10.164, 1.084, 19.75], [6.43, 1.644, 18.47], [5.345, 5.768, 19.495], [10.477, 4.511, 19.607], [0.91, 1.332, 23.902], [2.307, 2.566, 18.153], [6.161, 4.831, 23.9], [6.121, 4.336, 15.144], [2.57, 8.609, 20.29], [4.876, 10.454, 13.702], [10.014, 9.591, 17.957], [4.73, 4.359, 16.616], [7.773, 8.936, 15.801], [8.009, 8.845, 11.73], [4.996, 1.28, 19.916], [1.061, 4.653, 17.097], [2.618, 3.344, 13.391], [4.845, 8.547, 15.537], [4.085, 7.107, 11.823], [8.278, 3.324, 14.054], [7.622, 6.461, 14.245], [5.996, 2.683, 12.914], [9.018, 0.642, 15.23], [2.289, 8.369, 16.241], [5.033, 0.407, 17.354]]}, "structure_after_r2SCAN": {"cell_angstrom": [10.5, 10.5, 29.0], "elements": "O Si O Si O O O O O O Si O Si O O O O Si O Si O O O Si O O Si O O O O Si Si Si O O Si O Si O O O O O O O Si Si Si O Si O Si Si O Si O O O O Si O Si Si O O O O O O Si O O Hf O O Hf Hf Hf Hf O Hf O O Hf O Hf Hf Hf Hf O Hf O O O Hf O O Hf Hf O O O O O O O O O O O Hf Hf O O O O O Hf O Hf Hf O Hf Hf O O O Hf O O O O O O O Hf O O O O O O O Ba O Mg O Mg O Ba Ba O O O Ba O Ba Ba O", "tags": "0111001110100100101001000110011000001110001100011101000001111011111110112112122221121222211112211221122221221212112122212112111222211211111212111111111111111111", "positions_angstrom": [[3.092, 1.121, 7.464], [10.394, 6.184, 12.026], [5.308, 6.032, 9.681], [6.082, 10.444, 10.123], [2.183, 6.984, 5.673], [3.866, 6.94, 7.714], [2.272, 1.898, 9.688], [10.163, 8.391, 9.586], [0.437, 3.287, 14.546], [9.058, 6.115, 8.382], [3.624, 1.478, 10.577], [5.565, 9.463, 7.306], [1.804, 0.98, 8.43], [0.054, 5.923, 10.411], [3.583, 2.873, 5.65], [0.832, 9.074, 6.312], [9.147, 1.572, 10.12], [8.568, 6.41, 6.872], [1.838, 9.923, 8.954], [7.041, 9.083, 7.868], [3.903, 4.361, 7.947], [9.767, 4.829, 12.688], [1.005, 6.893, 7.985], [4.42, 4.039, 6.433], [9.868, 6.897, 5.982], [6.685, 7.276, 11.787], [6.78, 2.72, 14.311], [9.535, 0.22, 5.304], [8.294, 2.97, 7.933], [0.495, -0.024, 11.039], [4.589, 2.844, 10.651], [8.001, 0.454, 5.836], [0.483, 0.132, 6.038], [3.167, 1.306, 5.859], [6.786, 10.088, 5.098], [8.024, 4.979, 6.249], [2.563, 6.784, 11.243], [5.664, 4.881, 11.977], [5.926, 3.363, 11.428], [7.524, 7.674, 7.114], [7.779, 2.079, 5.658], [0.487, 0.898, 7.485], [6.841, 9.095, 9.453], [9.482, 7.426, 12.372], [7.997, 10.326, 7.365], [5.934, 3.531, 6.64], [3.774, 6.914, 6.069], [7.892, 2.301, 9.406], [0.969, 9.261, 10.122], [1.956, 8.227, 10.889], [7.532, 3.424, 6.581], [10.338, 2.25, 12.297], [3.947, 5.738, 8.82], [5.308, 9.598, 5.709], [4.627, 8.132, 5.358], [0.841, 7.464, 6.461], [4.285, 0.281, 5.292], [6.716, 1.2, 9.29], [6.451, 10.168, 11.63], [6.737, 1.342, 15.125], [9.768, 0.93, 11.511], [4.343, 5.45, 5.605], [10.317, 6.819, 9.107], [5.497, 6.372, 11.277], [7.236, 3.393, 10.459], [1.553, 6.161, 12.395], [4.483, 0.236, 9.936], [2.758, 5.807, 9.942], [8.893, 0.014, 12.472], [1.712, 0.873, 5.227], [9.855, 3.357, 13.393], [3.212, 1.151, 12.068], [3.855, 2.532, 21.416], [7.183, 5.96, 18.981], [7.395, 9.768, 17.723], [9.055, 7.778, 23.37], [1.126, 9.588, 19.108], [10.352, 2.527, 22.998], [2.441, 7.78, 21.897], [5.104, 2.528, 23.0], [6.576, 9.528, 21.608], [9.131, 7.495, 16.692], [10.317, 6.638, 15.524], [9.104, 6.027, 21.412], [8.711, 9.534, 19.257], [9.055, 0.78, 23.37], [10.352, 6.027, 22.998], [10.353, 9.527, 22.999], [7.689, 0.778, 21.894], [9.196, 2.538, 19.314], [4.852, 7.903, 18.256], [3.636, 2.4, 19.234], [2.623, 9.658, 17.743], [9.104, 9.526, 21.413], [3.806, 7.781, 23.374], [3.292, 0.9, 16.372], [2.432, -0.162, 15.046], [3.806, 4.284, 23.374], [2.44, 4.281, 21.898], [3.603, 6.063, 18.789], [5.073, 2.646, 17.797], [0.996, 4.278, 23.42], [3.806, 0.781, 23.373], [9.056, 4.279, 23.371], [1.327, 6.03, 21.609], [2.551, 0.559, 19.85], [9.106, 2.528, 21.412], [6.249, 7.777, 23.418], [8.265, 2.169, 17.581], [6.577, 2.527, 21.609], [3.69, 2.528, 15.289], [5.103, 9.527, 22.999], [6.065, 8.459, 16.582], [7.61, 7.819, 19.776], [6.248, 0.777, 23.421], [2.889, 4.253, 19.698], [1.327, 2.528, 21.611], [1.327, 9.53, 21.61], [7.69, 4.278, 21.895], [7.733, 0.837, 19.764], [2.439, 0.779, 21.899], [0.097, 6.036, 19.588], [10.394, 8.115, 19.782], [7.689, 7.778, 21.895], [4.088, 9.503, 19.231], [1.524, 6.311, 18.324], [7.096, 6.699, 17.05], [3.855, 9.529, 21.415], [5.103, 6.027, 22.998], [6.576, 6.027, 21.608], [3.856, 6.031, 21.414], [7.864, 4.172, 19.766], [3.553, 5.403, 16.907], [0.998, 7.778, 23.422], [9.189, 6.098, 18.216], [10.248, 0.561, 19.287], [6.497, 1.156, 17.929], [5.398, 5.257, 18.945], [10.544, 3.977, 19.238], [0.998, 0.777, 23.422], [2.361, 2.066, 17.74], [6.248, 4.277, 23.42], [6.191, 4.038, 15.008], [2.677, 8.049, 19.817], [4.854, 10.284, 13.563], [10.071, 9.109, 17.516], [4.747, 3.923, 16.326], [7.877, 8.5, 15.403], [8.016, 8.805, 11.799], [5.096, 0.738, 19.419], [1.119, 4.213, 16.817], [2.675, 3.274, 13.185], [4.956, 8.068, 15.079], [4.053, 6.945, 11.865], [8.364, 3.057, 13.939], [7.488, 6.131, 14.044], [6.08, 2.501, 12.803], [9.145, 0.374, 15.236], [2.358, 7.816, 15.7], [5.075, -0.088, 16.836]]}, "run_times": ["melt and quench of 2 cells with the learned potential PET-MAD, 64 runs (160 atoms): 1,938 to 5,224 s each on 4 vCPUs (AMD EPYC, Intel Xeon).", "r²SCAN relaxation, 127 runs (160 atoms): 118 to 1,087 s each on 16 vCPUs (AMD EPYC, Intel Xeon).", "HSE06 single point, 4 runs (160 atoms): 480 to 941 s each on 16 vCPUs (AMD EPYC, Intel Xeon)."]}